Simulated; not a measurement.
{"formula": "FeP3O9", "space_group": "P-1", "property": "electric field gradients and quadrupole couplings", "method": {"name": "r²SCAN+U (U = 2.5 eV on Fe)", "program": "dft", "known_error": "In our tests on 74 crystals, none a known magnet or with a U, 83 quadrupole couplings lay typically 10% from the measured ones, but small ones can be far off, and in four salts with nearly degenerate d orbitals Fe's Mössbauer splittings were mostly 1.6 to 3 times too large."}, "notes": ["The gradients are for atoms at rest. Vzz is the tensor's principal value of largest size. A coupling is the size of eQVzz/h, for the isotope's tabulated quadrupole moment Q (Stone, IAEA, INDC(NDS)-0833, 2021). A site's number counts its element's sites in the structure's order.", "The gradients are those of the magnetic state, whose order, uneven filling of the orbitals or slight distortion can give a site a gradient or an asymmetry that the structure's symmetry forbids. Where it makes a site's atoms differ, the largest is given. An NQR line leaves out the hyperfine field of that order, which would split it.", "The remaining notes are on the crystal's structure and ground state.", "In our tests on oxides, the gap in r²SCAN with a U missed measured ones by 0.5 eV on average, and was about as often too wide as too narrow.", "r²SCAN+U can choose the wrong magnetic order, or give one to a crystal that really has none."], "caution": "Some of these results are doubtful; see the notes after them.", "structure": {"cell": {"a": 6.509, "b": 6.937, "c": 7.292, "alpha": 74.26, "beta": 86.77, "gamma": 90.62}, "sites": [["Fe", "2i", 0.1472, 0.0992, 0.1376], ["P", "2i", 0.1295, 0.7584, 0.5473], ["P", "2i", 0.3349, 0.4029, 0.7595], ["P", "2i", 0.3522, 0.9825, 0.7722], ["O", "2i", 0.0579, 0.2372, 0.325], ["O", "2i", 0.1096, 0.8362, 0.3377], ["O", "2i", 0.1695, 0.9373, 0.9193], ["O", "2i", 0.1767, 0.3344, 0.9258], ["O", "2i", 0.2103, 0.5407, 0.5867], ["O", "2i", 0.3093, 0.8886, 0.6033], ["O", "2i", 0.3644, 0.213, 0.6692], ["O", "2i", 0.4463, 0.0881, 0.1534], ["O", "2i", 0.4692, 0.5037, 0.2232]], "relaxed_in": "r²SCAN+U (U = 2.5 eV on Fe)", "starting_structure": "a calculated one from the Alexandria database"}, "values": {"sites": {"Fe": {"Vzz_1e21_V_per_m2": -5.8, "asymmetry": 0.71}, "P1": {"Vzz_1e21_V_per_m2": 6.25, "asymmetry": 0.98}, "P2": {"Vzz_1e21_V_per_m2": -9.53, "asymmetry": 0.27}, "P3": {"Vzz_1e21_V_per_m2": -5.22, "asymmetry": 0.33}, "O1": {"Vzz_1e21_V_per_m2": 9.63, "asymmetry": 0.24, "Vzz_axis": "towards a neighbouring P", "isotope": "17O", "quadrupole_coupling_size_MHz": 5.96, "highest_NQR_line_MHz": 1.77}, "O2": {"Vzz_1e21_V_per_m2": 9.89, "asymmetry": 0.2, "Vzz_axis": "towards a neighbouring P", "isotope": "17O", "quadrupole_coupling_size_MHz": 6.12, "highest_NQR_line_MHz": 1.82}, "O3": {"Vzz_1e21_V_per_m2": 9.15, "asymmetry": 0.74, "Vzz_axis": "towards a neighbouring P", "isotope": "17O", "quadrupole_coupling_size_MHz": 5.66, "highest_NQR_line_MHz": 1.56}, "O4": {"Vzz_1e21_V_per_m2": 9.51, "asymmetry": 0.43, "Vzz_axis": "towards a neighbouring P", "isotope": "17O", "quadrupole_coupling_size_MHz": 5.89, "highest_NQR_line_MHz": 1.71}, "O5": {"Vzz_1e21_V_per_m2": 13.8, "asymmetry": 0.48, "Vzz_axis": "at 22° to its shortest bond (to P)", "isotope": "17O", "quadrupole_coupling_size_MHz": 8.52, "highest_NQR_line_MHz": 2.45}, "O6": {"Vzz_1e21_V_per_m2": 14.2, "asymmetry": 0.31, "Vzz_axis": "at 20° to its shortest bond (to P)", "isotope": "17O", "quadrupole_coupling_size_MHz": 8.79, "highest_NQR_line_MHz": 2.59}, "O7": {"Vzz_1e21_V_per_m2": 13.5, "asymmetry": 0.51, "Vzz_axis": "at 24° to its shortest bond (to P)", "isotope": "17O", "quadrupole_coupling_size_MHz": 8.34, "highest_NQR_line_MHz": 2.39}, "O8": {"Vzz_1e21_V_per_m2": 10.7, "asymmetry": 0.13, "Vzz_axis": "towards a neighbouring P", "isotope": "17O", "quadrupole_coupling_size_MHz": 6.59, "highest_NQR_line_MHz": 1.97}, "O9": {"Vzz_1e21_V_per_m2": 6.75, "asymmetry": 0.23, "Vzz_axis": "towards a neighbouring P", "isotope": "17O", "quadrupole_coupling_size_MHz": 4.18, "highest_NQR_line_MHz": 1.24}}}, "ground_state": {"method": "r²SCAN+U", "program": "dft", "energy_above_hull_meV_per_atom": 59, "magnetic_order": "antiferromagnetic"}, "notes_on_the_results": {"notes": ["By Löwdin's projections, O5's p orbital along the axis of Vzz holds 1.47 electrons, and the two across it 1.80 each on average; O6's p orbital along the axis of Vzz holds 1.48 electrons, and the two across it 1.81 each on average; O7's p orbital along the axis of Vzz holds 1.48 electrons, and the two across it 1.80 each on average. These counts move charge from anions to cations, so they compare only between sites with like neighbours, and to about 0.03 electron. In our tests such counts followed large changes of a gradient, but not always those of about 10%.", "Where the asymmetry is near 1, Vzz's sign and axis say little.", "The remaining notes are on the crystal's structure and ground state.", "The crystal lies 59 meV per atom above another structure of this formula, a measured one (COD 1520966) in space group Cc."]}, "run_times": {"this_property": ["r²SCAN+U single point with electric field gradients (52 atoms, 72 k-points, spin-polarised): 77 s on 16 vCPUs (AMD EPYC).", "r²SCAN+U single point (52 atoms, 72 k-points, spin-polarised): 2.0 min on 16 vCPUs (AMD EPYC).", "Together these used 53 vCPU-minutes."]}}